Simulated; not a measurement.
{"formula": "CeIBr3", "space_group": "C2/m", "property": "relaxed structure and formation energy", "method": {"name": "r²SCAN+rVV10", "program": "dft", "known_error": "On layered crystals in our tests, it missed measured formation enthalpies by 0.08 eV per atom and volumes by 1.9% on average. Its competing phases and elements may have used any of our builds. Put on one zero, their energies agreed within 0.13 meV per atom in nine of ten, but about one magnetic run in fifty ended in another state."}, "notes": ["The values with spin–orbit coupling rest on a further run, with no atom moved. All the others leave it out.", "The hull is built from a list of measured and predicted phases of these elements, in the same method. Most of those were relaxed by a learned potential and then loosely by DFT, which in a few left the potential's cell as it was.", "A label such as Br1 counts that element's sites, in the structure's order.", "The formation energy is relative to fcc Ce, solid I₂ and solid Br₂.", "Our list of phases has no other structure of this formula, so none was compared.", "r²SCAN leaves the 4f electron of trivalent Ce at the Fermi level, which can make an insulator a metal. A partly filled 4f shell has several states in r²SCAN, and a calculation can end in one that is up to 0.1 eV per atom above the lowest.", "With spin–orbit coupling a gap in r²SCAN+rVV10 is usually too narrow, so it needn't be nearer the real one than the gap without."], "caution": "Some of these results are doubtful; see the notes after them.", "structure": {"cell": {"a": 11.149, "b": 8.845, "c": 7.371, "beta": 94.44}, "sites": [["Ce", "4i", 0.1952, 0, 0.4444], ["I", "4i", 0.3355, 0, 0.1285], ["Br", "4i", 0.0534, 0, 0.7475], ["Br", "8j", 0.1344, 0.3091, 0.3473]], "relaxed_in": "r²SCAN+rVV10", "before_relaxation": {"source": "a calculated one, made by putting other elements into a structure from the Materials Project or the Crystallography Open Database and relaxing it with the learned potential PET-OMat", "space_group": "C2/m", "cell": {"a": 11.328, "b": 9.019, "c": 8.136, "beta": 93.06}, "sites": [["Ce", "4i", 0.1957, 0, 0.4479], ["I", "4i", 0.3262, 0, 0.1493], ["Br", "4i", 0.0459, 0, 0.7217], ["Br", "8j", 0.1409, 0.3099, 0.3597]]}}, "values": {"formation_energy_eV_per_atom": -1.624, "energy_above_hull_meV_per_atom": 123, "cohesive_energy_eV_per_atom": 3.67, "band_gap_eV": 0.86, "gap_is_direct": true, "least_direct_gap_eV": 0.86, "density_g_per_cm3": 4.64, "volume_Å3_per_atom": 36.24, "magnetic_order": "none", "formation_energy_with_spin_orbit_eV_per_atom": -1.63, "band_gap_with_spin_orbit_eV": 0.63, "least_direct_gap_with_spin_orbit_eV": 0.64, "dimensions_of_bonding": 2, "is_polar": false, "nearest_neighbours_Å": {"Ce–Br": 2.84, "Ce–I": 2.9}, "neighbours": {"Ce": "6 Br (1 at 2.84, 4 at 2.89 and 1 at 3.01 Å) and 1 I at 2.90 Å [CeBr₆I pentagonal bipyramid]", "I": "1 Ce at 2.90 Å", "Br1": "2 Ce at 2.84 and 3.01 Å (100° apart)", "Br2": "2 Ce at 2.89 Å (107° apart)"}, "lowest_mixture_of_other_formulas": [{"formula": "CeBr3", "space_group": "P6_3/m", "share_of_atoms": 0.8, "formation_energy_eV_per_atom": -2.185, "structure_is_from": "the Materials Project"}, {"formula": "I2", "share_of_atoms": 0.2}], "energy_above_that_mixture_meV_per_atom": 123}, "notes_on_the_results": {"notes": ["DFT reaches this structure both by itself and after a learned potential has taken the relaxation's first steps. No distortion of lower symmetry was looked for, except any that an order of spins or orbitals brings, so the crystal may be unstable against one.", "Through its 1 I and 6 Br, Ce shares edges with 3 Ce.", "The strongest bonds, judged by their lengths, form layers, and the shortest contact between those is I–Br at 3.93 Å.", "No moments survive from a start with parallel spins.", "The band gap is direct, at a point near k = (0.2, 0, 0.25). The conduction bands are as low at the zone-boundary point k = (0, 0, 0.5), to within 0.01 eV. Here k is in the reciprocal axes of the conventional cell.", "At its size, the gap in r²SCAN+rVV10 is typically 20 to 40% too narrow, by our tests, and can be under half the real one.", "Its Ce comes out tetravalent, with no moment, which is doubtful in a compound without N, O, F or Cl: in our tests Ce was trivalent in all 30 such compounds that had a gap and a measured structure, though most of their formulas ask for that. So the real crystal, if it exists, may have moments on Ce, and then a narrower gap or none, whatever the method's usual error."]}, "run_times": {"relaxation_and_ground_state": ["The learned potential PET-MAD, first guess at the structure, which DFT may not use (10 atoms): 12 s on 4 vCPUs (AMD EPYC).", "r²SCAN+rVV10 single point, 3 runs (10 atoms): from 17 s (36 k-points) to 21 s (24 k-points, spin-polarised) on 4 vCPUs (Intel Xeon), summing to 58 s.", "r²SCAN+rVV10 single point, 2 runs (10 atoms, 144 k-points): 10 to 11 s each on 16 vCPUs (Intel Xeon).", "r²SCAN+rVV10 relaxation, 4 runs (10 atoms): from 10 s (135 k-points, 2 steps) to 18 s (48 k-points, 9 steps) on 16 vCPUs, summing to 54 s.", "r²SCAN+rVV10 single point with band energies, 3 runs (10 atoms, 72 k-points): from 9 s (bands at 43 k-points) to 17 s (bands at 120 k-points) on 16 vCPUs (Intel Xeon), summing to 41 s.", "r²SCAN+rVV10+SOC single point with band energies, 2 runs (10 atoms, 36 k-points): 13 s (with a search for the band edges over many further k-points) and 15 s (bands at 11 k-points) on 16 vCPUs.", "Together these used 43 vCPU-minutes."]}}